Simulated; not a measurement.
{"formula": "BaMgZnSi2", "space_group": "I-4m2", "property": "orbital make-up of the electronic states", "method": {"name": "r²SCAN, with Löwdin's projections of the states", "program": "our DFT code", "known_error": "In our tests on 61 crystals, our DFT code and VASP agreed within 0.05 eV on a centre and 1 point on a share nine times in ten, but another choice of orbitals often changes a share by 10 to 60% of itself, and typically moves a centre by 0.1 eV, or by 0.3 for an early metal's d and 0.7 for a metal's p."}, "notes": ["Our DFT code projects the states on free atoms' orbitals, made orthogonal by Löwdin's method, and our own script averages over energy, so counts and shares are approximate.", "A shell's centre is the mean energy of the middle 80% of its filled states, over all its element's atoms, and its marks are the means around their 10% and 90% points. Its count includes its share of the bonds, so a formally empty shell has one too.", "In our tests against measurement (in arXiv:1505.05245 and arXiv:2007.11150), r²SCAN put the d states of Zn and Cd 1.6 to 3.2 eV too high.", "Energies are from the Fermi level, and states are counted down to −17 eV. A shell may have gaps between its marks, so its centre is a mean and needn't be a level. Weight in a distant band can pull a mark far out, and the centre too.", "Densities of states are of both spins, and are converged to about 5%, except beside narrow peaks and in dips. Those at the Fermi level are averaged over about 0.1 eV, so beside a steep edge they take in its tail.", "The rest of the states lies in shells that aren't named, such as most elements' outer s, or in no orbital, as between the atoms. Most metals' empty p shells aren't projected on, so their neighbours' counts and shares take in part of that weight.", "The empty d shell of Ba is projected on for the shares, and not for the counts.", "The d shell of Ba is wide enough to take in part of the neighbours' states, so its weight at the Fermi level can be too high.", "These states are calculated without spin–orbit coupling, which would split Ba 5p."], "values": {"filled_shells": {"Ba 5p": {"electrons_per_atom": 6.0, "centre_eV": -13.79, "lower_mark_eV": -14.0, "upper_mark_eV": -12.7}, "Zn 3d": {"electrons_per_atom": 10.0, "centre_eV": -7.65, "lower_mark_eV": -7.9, "upper_mark_eV": -7.4}, "Si 3p": {"electrons_per_atom": 3.9, "centre_eV": -2.72, "lower_mark_eV": -6.3, "upper_mark_eV": -1.0}}, "states_at_the_fermi_level_per_eV_per_atom": 0.14, "mean_states_per_eV_per_atom_in_ranges_from_the_fermi_level": {"−1.5 to 0 eV": 0.3, "−0.3 to 0 eV": 0.16, "0 to 0.3 eV": 0.13, "0 to 1.5 eV": 0.32}, "shares_at_the_fermi_level_percent": {"Si 3p": 49, "Ba 5d": 28, "Zn 3d": 1, "the rest": 23}, "states_at_the_fermi_level_per_eV_per_atom_of_its_element": {"Ba 5d": 0.19, "Zn 3d": 0.005, "Si 3p": 0.17}}, "structure": {"cell": {"a": 4.559, "c": 10.609}, "sites": [["Ba", "2a", 0, 0, 0], ["Mg", "2c", 0, 0.5, 0.25], ["Zn", "2d", 0, 0.5, 0.75], ["Si", "4e", 0, 0, 0.385]], "relaxed_in": "r²SCAN", "starting_structure": "a calculated one from the Open Quantum Materials Database"}, "ground_state": {"method": "r²SCAN", "program": "our DFT code", "energy_above_hull_meV_per_atom": 15, "magnetic_order": "none"}, "notes_on_the_results": {"notes": ["Within 1.5 eV of the Fermi level the density of states, per eV and atom and averaged over about 0.1 eV, is highest (0.53) at the lower end of that range. Within 1.5 eV of the Fermi level it is lowest (0.12) at +0.10 eV."]}, "run_times": {"this_property": ["Our DFT code, r²SCAN single point with density of states, 2 runs (5 atoms, 9×9×9 k-mesh, 16×16×16 k-mesh for the density of states): 45 to 46 s each on 4 vCPUs (AMD EPYC).", "Of these, the runs added for the analysis of the shells (methods run: r²SCAN) used 3.1 vCPU-minutes.", "Of these, the runs added for the analysis of the Fermi level (methods run: r²SCAN) used 3.0 vCPU-minutes.", "A calculation may also rest on runs that weren't added for it."]}}